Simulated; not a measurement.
{"fragment": "SiFCH3", "formula": "SiCH3F", "face": "CoSi(100)", "about": "Part of a network of reactions for the thermal atomic layer deposition of CoSi on itself. The slab was cut from the crystal at rev-vdW-DF2's lattice (a = 4.419 Å), and is 7.5 Å thick, with its lowest 50% of atoms held and Co and Si outermost. In rev-vdW-DF2 it had the lowest surface energy, by only 1 to 3%, of 29 endings of 6 low-index faces that aren't polar, each in its smallest cell, at chemical potentials midway between those of the film's equilibria with its two neighbouring solids. In rev-vdW-DF2's tests of this slab with Cl, CO and an adatom, a finer k-mesh than the energies' moved an energy of adsorption by up to 0.008 eV (0.5%), a wider cell (where the site was the same) by 0.005 eV (0.3%), and more held layers by 0.01 eV (0.7%), where the percentages are of those energies' mean size. The clean slab has no moment in rev-vdW-DF2, but r²SCAN+rVV10 has a magnetic state that is 20 meV an atom lower, which isn't used.", "method": "Plane-wave PAW DFT. rev-vdW-DF2 made the structures and vibrations, from starts that learned potentials proposed, and r²SCAN+rVV10, optB88-vdW and RPBE are single points on those structures. optB88-vdW is close kin to rev-vdW-DF2, so their agreement shows little, and RPBE has no dispersion, so it binds large fragments too weakly. A star marks what is adsorbed. Each fragment is alone in its cell on a clean face, where a film that grows is crowded and rough. Energies are electronic, with no zero-point energy unless they say so. The slab is Co48Si48, with its lowest 48 atoms held, in a cell of 1.17 nm² by 25 Å, with a dipole correction. Its k-mesh is 2×2 shifted for structures and 3×3 for energies, which are extrapolated from a Gaussian smearing of 0.2 eV. Each energy had a search for lower electronic states. rev-vdW-DF2's also tested for a magnet, and the other methods have spin only where it found one. Free molecules and solids were relaxed in rev-vdW-DF2 too, in cells and meshes of their own, and each method has one cutoff for them and the slab. Atoms count as bonded within 1.22 times the sum of their covalent radii plus 0.1 Å, and hollows of different stacking aren't told apart. Wavenumbers are with the slab held still, so by the reduced mass the stretch of a bond to one of its atoms is too low, by up to about half where that atom is much the lighter.", "search": "The learned potential PET-MAD relaxed 48 starts, which were made by docking it at random sites. It then tried 32 changes to the lowest. Another learned potential relaxed 96 more starts. DFT relaxed 5 of the proposed structures.", "known_errors": ["Against 9 binding energies of H, O and small molecules on Ru, Rh and Ir, derived from measurements, the mean absolute error was 0.33 eV (29% of the mean size) in rev-vdW-DF2, 0.49 (43%) in r²SCAN+rVV10, 0.33 (29%) in optB88-vdW and 0.29 (25%) in RPBE. In rev-vdW-DF2, all of them were too strong. RPBE's error is mostly that of NH₃ and two alkanes, which it binds too weakly or not at all. In rev-vdW-DF2, 7 differences between them of over 0.2 eV (0.61 on average) were 25% off, and 100% had the right sign. So rev-vdW-DF2 missed our pass mark (0.2 eV and 25%, with differences under 50% off and 85% right in sign). Trends between faces are barely tested. No measured case had a halogen, a precursor or a large ligand, or was on Mo or a compound.", "A random 75 early fragments were searched again, about three times as hard and from another seed. In rev-vdW-DF2 that found a state over 0.1 eV lower (3% of a mean formation energy) in 6 of them, by at most 0.8 eV. The larger ones among them had had about 50 to 65 starts on PET-MAD, where later ones have 112."], "first_starts_that_became_something_else_on_PET-MAD": {"SiCH3* + F*": 1}, "formation_energy_eV": {"reaction": "CH4(g) + SiH4(g) + HF(g) → SiFCH3* + 3 H2(g)", "rev-vdW-DF2": -1.74, "r²SCAN+rVV10": -1.82, "optB88-vdW": -1.76, "RPBE": -1.04, "range": "0.78 eV, 49% of their mean size (0.08 eV without RPBE)", "signs": "agree"}, "in_rev-vdW-DF2": {"bonded": "Si to 1 Co and 1 Si", "bonds_to_the_slab_Å": {"Si5–Co(s)": [2.11], "Si5–Si(s)": [2.83]}, "own_bonds_Å": {"C1–H2": 1.1, "C1–H3": 1.1, "C1–H4": 1.1, "C1–Si5": 1.87, "Si5–F6": 1.62}, "bader_charge_e": 0.31, "bader_charges_e": {"C1": -0.74, "H2": 0.04, "H3": 0.04, "H4": 0.03, "Si5": 1.81, "F6": -0.86}, "work_function_eV": {"clean": 4.79, "with_it": 4.57}, "d_band_centre_of_the_bonded_atoms_when_clean_eV": -1.05, "largest_move_of_a_slab_atom_Å": 0.08, "wavenumbers_cm-1": "7 40 44 82 167 199 216 338 678 695 754 830 1216 1384 1389 2934 3010 3035", "poses_and_their_eV_above_it_on_the_structures_mesh": [["Si to 1 Co and 1 Si", 0.0], ["Si to 2 Co and 2 Si", 0.1]], "structure_Å": "C1 0.00 0.00 3.27; H2 -0.34 0.75 4.01; H3 0.27 -0.91 3.82; H4 0.88 0.39 2.75; Si5 -1.38 -0.37 2.07; F6 -2.52 -1.01 3.03; Si(s) -0.61 -2.17 0.03; Co(s) -1.61 -0.06 0.00"}, "run_times": ["a search for a fragment's poses with the learned potential PET-MAD (102 atoms): 422 s on 16 vCPUs (AMD EPYC).", "relaxations with a learned potential, and not DFT (102 atoms): 20 s on one shared H100.", "rev-vdW-DF2 relaxation of a slab, 6 runs (96 to 102 atoms): 26 to 1,828 s each on 16 vCPUs (AMD EPYC, Intel Xeon).", "rev-vdW-DF2 single point on a slab, with a search for lower electronic states, 3 runs (96 to 102 atoms): 18 to 675 s each on 16 vCPUs (AMD EPYC).", "r²SCAN+rVV10 single point on a slab, with a search for lower electronic states, 2 runs (96 to 102 atoms): 173 to 327 s each on 16 vCPUs (AMD EPYC, Intel Xeon).", "optB88-vdW single point on a slab, with a search for lower electronic states, 2 runs (96 to 102 atoms): 42 to 89 s each on 16 vCPUs (AMD EPYC).", "RPBE single point on a slab, with a search for lower electronic states, 2 runs (96 to 102 atoms): 36 to 49 s each on 16 vCPUs (AMD EPYC).", "rev-vdW-DF2 force constants of an adsorbate by finite differences in the DFT code (102 atoms): 910 s on 16 vCPUs (Intel Xeon)."]}